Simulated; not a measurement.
{"formula": "K2LiVF6", "space_group": "Fm-3m", "property": "electric field gradients and quadrupole couplings", "method": {"name": "r²SCAN+U (U = 1 eV on V)", "program": "dft", "known_error": "In our tests on 74 crystals, none a known magnet or with a U, 83 quadrupole couplings lay typically 10% from the measured ones, but small ones can be far off, and in four salts with nearly degenerate d orbitals Fe's Mössbauer splittings were mostly 1.6 to 3 times too large."}, "notes": ["The gradients are for atoms at rest. Vzz is the tensor's principal value of largest size. A coupling is the size of eQVzz/h, for the isotope's tabulated quadrupole moment Q (Stone, IAEA, INDC(NDS)-0833, 2021).", "The gradients are those of the magnetic state, whose order, uneven filling of the orbitals or slight distortion can give a site a gradient or an asymmetry that the structure's symmetry forbids. Where it makes a site's atoms differ, the largest is given. An NQR line leaves out the hyperfine field of that order, which would split it.", "The remaining notes are on the crystal's structure and ground state.", "In our tests on five chlorides and bromides, the gap in r²SCAN with a U was up to 1.5 eV too narrow. We have tested no fluoride, whose gap may be several eV too narrow.", "r²SCAN+U can choose the wrong magnetic order, or give one to a crystal that really has none."], "caution": "The crystal's structure or ground state is in some doubt; see the notes after the results.", "structure": {"cell": {"a": 7.989}, "sites": [["K", "8c", 0.25, 0.25, 0.25], ["Li", "4a", 0, 0, 0], ["V", "4b", 0.5, 0.5, 0.5], ["F", "24e", 0.2566, 0, 0]], "relaxed_in": "r²SCAN+U (U = 1 eV on V)", "starting_structure": "a calculated one from the Materials Project"}, "values": {"sites": {"K": {"Vzz_1e21_V_per_m2": 0.143, "asymmetry": 0.0, "isotope": "39K", "quadrupole_coupling_size_MHz": 0.209, "highest_NQR_line_MHz": 0.104}, "Li": {"Vzz_1e21_V_per_m2": 0.0}, "V": {"Vzz_1e21_V_per_m2": 8.51, "asymmetry": 0.0, "isotope": "51V", "quadrupole_coupling_size_MHz": 10.7, "highest_NQR_line_MHz": 2.29}, "F": {"Vzz_1e21_V_per_m2": 6.17, "asymmetry": 0.33, "Vzz_axis": "along ⟨100⟩ (along its bonds to Li and V)"}}}, "ground_state": {"method": "r²SCAN+U", "program": "dft", "energy_above_hull_meV_per_atom": 0, "magnetic_order": "ferromagnetic", "kind_of_order_is_decided_in_this_method": false}, "notes_on_the_results": {"notes": ["By Löwdin's projections, F's p orbital along the axis of Vzz holds 1.85 electrons, and the two across it 1.94 each on average. These counts move charge from anions to cations, so they compare only between sites with like neighbours, and to about 0.03 electron. In our tests an imbalance of under 0.2 electron followed the gradient poorly.", "The remaining notes are on the crystal's structure and ground state.", "The magnetic order is undecided, since the lowest states are too close to rank with confidence.", "The gap depends on the order: in r²SCAN+U and on the same k-points, another state, with opposed spins and no net moment, has a gap that is 0.10 eV wider.", "The electrons with a U may settle in several states, and this is the lowest that a search found in this cell."]}, "run_times": {"this_property": ["r²SCAN+U single point with electric field gradients (10 atoms, 400 k-points, spin-polarised): 42 s on 4 vCPUs (Intel Xeon).", "r²SCAN+U single point (10 atoms, 400 k-points, spin-polarised): 48 s on 4 vCPUs (Intel Xeon).", "Together these used 6.0 vCPU-minutes."]}}